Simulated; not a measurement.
{"formula": "ZrTc2", "space_group": "P6_3/mmc", "property": "Bader charges", "method": {"name": "r²SCAN, with Bader's analysis of the density", "program": "our DFT code", "known_error": "In our tests on over 100 crystals, our DFT code's and VASP's mean charges of an element differed by 0.01 e in the median, and by about 0.3 e at most, in perchlorates, where our DFT code's match a calculation with all the electrons."}, "notes": ["Sites are numbered by element in the order of the structure's list, and are given only where an element's atoms differ by 0.05 e or more.", "A Bader charge is not an oxidation state: in a salt it's usually smaller, and in an alloy it also counts how the atoms share the space.", "Our own script averages the atoms' charges, and gives any maximum of the density on a bond between two like atoms of a non-metal or metalloid to those atoms.", "Electrons between the atoms, as in an electride, count as an atom's unless the density has a maximum there."], "structure": {"cell": {"a": 5.2, "c": 8.713}, "sites": [["Zr", "4f", "1/3", "2/3", 0.0622], ["Tc", "2a", 0, 0, 0], ["Tc", "6h", 0.8283, 0.6566, 0.25]], "relaxed_in": "r²SCAN", "starting_structure": "a calculated one from the Materials Project"}, "values": {"mean_charges_e": {"Zr": 1.55, "Tc": -0.77}, "charges_of_unlike_sites_e": {"Tc1": -0.85, "Tc2": -0.75}, "mean_basin_volumes_Å3": {"Zr": 13.9, "Tc": 18.5}}, "ground_state": {"method": "r²SCAN", "program": "our DFT code", "energy_above_hull_meV_per_atom": 0, "magnetic_order": "none"}, "run_times": {"this_property": ["Our DFT code, r²SCAN single point with Bader charges (12 atoms, 600 k-points): 30 s on 4 vCPUs (AMD EPYC)."]}}